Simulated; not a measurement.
{"formula": "IrAl3", "space_group": "P6_3/mmc", "property": "electric field gradients and quadrupole couplings", "method": {"name": "r²SCAN", "program": "dft", "known_error": "These runs use's own PAW data, which differ from the ground state's."}, "notes": ["The gradients are for atoms at rest. Vzz is the tensor's principal value of largest size. A coupling is the size of eQVzz/h, for the isotope's tabulated quadrupole moment Q (Stone, IAEA, INDC(NDS)-0833, 2021). A site's number counts its element's sites in the structure's order.", "Spin–orbit coupling is left out, which can move the gradients at and beside Ir. In our tests it moved some heavy elements' by next to nothing, and Bi's in Bi₂Se₃ by over half."], "caution": "Some of these results are doubtful; see the notes after them.", "values": {"sites": {"Ir": {"Vzz_1e21_V_per_m2": 10.9, "asymmetry": 0.0, "Vzz_axis": "along c (towards a neighbouring Al)", "isotope": "191Ir", "quadrupole_coupling_size_MHz": 215, "highest_NQR_line_MHz": 107}, "Al1": {"Vzz_1e21_V_per_m2": 6.77, "asymmetry": 0.0, "isotope": "27Al", "quadrupole_coupling_size_MHz": 24.0, "highest_NQR_line_MHz": 7.2}, "Al2": {"Vzz_1e21_V_per_m2": -1.61, "asymmetry": 0.0, "isotope": "27Al", "quadrupole_coupling_size_MHz": 5.71, "highest_NQR_line_MHz": 1.71}}}, "structure": {"cell": {"a": 4.271, "c": 7.743}, "sites": [["Ir", "2c", "1/3", "2/3", 0.25], ["Al", "2b", 0, 0, 0.25], ["Al", "4f", "1/3", "2/3", 0.5798]], "relaxed_in": "r²SCAN", "starting_structure": "a calculated one from the Materials Project"}, "ground_state": {"method": "r²SCAN", "program": "dft", "energy_above_hull_meV_per_atom": 0, "magnetic_order": "none"}, "notes_on_the_results": {"notes": ["By Löwdin's projections in the DFT code, Ir's d orbitals hold 8.18 electrons, and dxy + dx²−y² − (dxz + dyz)/2 − dz² is +0.06, with z along the axis of Vzz. These counts move charge from anions to cations, so they compare only between sites with like neighbours, and to about 0.03 electron. A positive imbalance makes Vzz more positive, but uneven p orbitals, which aren't counted, often outweigh it.", "The gradient at Ir is less sure than the known error says.", "At Al1 and Al2, a coarser mesh of k-points may change the gradient by up to a quarter, or by 0.04 × 10²¹ V/m² where it is small."]}, "run_times": {"this_property": ["r²SCAN single point with electric field gradients (8 atoms, 3,971 k-points): 31 s on 4 vCPUs (Intel Xeon).", "r²SCAN single point with electric field gradients on a coarser k-mesh as a check (8 atoms, 2,025 k-points): 22 s on 4 vCPUs (Intel Xeon).", "r²SCAN single point (8 atoms, 1,008 k-points): 5 s on 4 vCPUs (AMD EPYC).", "Together these used 3.9 vCPU-minutes."]}}